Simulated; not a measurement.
{"formula": "LiGaSiO4", "space_group": "R3", "property": "orbital make-up of the electronic states", "method": {"name": "r²SCAN, with Löwdin's projections of the states", "program": "our DFT code", "known_error": "In our tests on 61 crystals, our DFT code and VASP agreed within 0.05 eV on a centre and 1 point on a share nine times in ten, but another choice of orbitals often changes a share by 10 to 60% of itself, and typically moves a centre by 0.1 eV, or by 0.3 for an early metal's d and 0.7 for a metal's p."}, "notes": ["Our DFT code projects the states on free atoms' orbitals, made orthogonal by Löwdin's method, and our own script averages over energy, so counts and shares are approximate.", "A shell's centre is the mean energy of the middle 80% of its filled states, over all its element's atoms, and its marks are the means around their 10% and 90% points. Its count includes its share of the bonds, so a formally empty shell has one too.", "What a shell has below the lowest energy that is counted, as in the 2s bands of N, O and F, is left out, so its count can be short.", "Energies are from the valence-band top, and states are counted down to −12 eV, or −17 for Ga 4s. A shell may have gaps between its marks, so its centre is a mean and needn't be a level. Weight in a distant band can pull a mark far out, and the centre too.", "The shares of the highest filled and the lowest empty state are means over any states that are degenerate with them. Those within 0.3 eV can differ, since a flatter band nearby can outweigh that state.", "The remaining notes are on the crystal's structure and ground state.", "The gap in r²SCAN is typically 20 to 30% too narrow, by our tests."], "caution": "Some of these results are doubtful; see the notes after them.", "structure": {"cell": {"a": 13.642, "c": 9.082}, "sites": [["Li", "9b", 0.0168, 0.2069, 0], ["Li", "9b", 0.143, 0.6881, 0.1639], ["Ga", "9b", 0.0194, 0.2152, 0.3319], ["Ga", "9b", 0.1376, 0.6805, 0.4985], ["Si", "9b", 0.0126, 0.2099, 0.6666], ["Si", "9b", 0.1373, 0.6833, 0.833], ["O", "9b", 0.0016, 0.3235, 0.6655], ["O", "9b", 0.0123, 0.6714, 0.8334], ["O", "9b", 0.0733, 0.2034, 0.5141], ["O", "9b", 0.0818, 0.207, 0.81], ["O", "9b", 0.1038, 0.2149, 0.1759], ["O", "9b", 0.2024, 0.7394, 0.678], ["O", "9b", 0.2109, 0.7576, 0.974], ["O", "9b", 0.2173, 0.7682, 0.342]], "relaxed_in": "r²SCAN", "starting_structure": "a measured one from the Crystallography Open Database"}, "values": {"filled_shells": {"Ga 4s": {"electrons_per_atom": 0.5, "centre_eV": -6.02, "lower_mark_eV": -7.0, "upper_mark_eV": -3.5}, "Ga 4p": {"electrons_per_atom": 0.8, "centre_eV": -3.59, "lower_mark_eV": -5.3, "upper_mark_eV": -1.6}, "Si 3p": {"electrons_per_atom": 0.9, "centre_eV": -3.74, "lower_mark_eV": -5.3, "upper_mark_eV": -1.9}, "O 2p": {"electrons_per_atom": 5.1, "centre_eV": -2.23, "lower_mark_eV": -5.3, "upper_mark_eV": -0.4}}, "shares_within_0.3_eV_of_the_valence_band_top_percent": {"O 2p": 97, "the rest": 2}, "shares_within_0.3_eV_of_the_conduction_band_bottom_percent": {"Ga 4s": 20, "O 2p": 7, "Ga 4p": 2, "Si 3p": 1, "the rest": 70}, "shares_of_the_highest_filled_state_percent": {"O 2p": 97, "Si 3p": 1, "the rest": 2}, "shares_of_the_lowest_empty_state_percent": {"Ga 4s": 20, "O 2p": 5, "Ga 4p": 1, "the rest": 74}}, "ground_state": {"method": "r²SCAN", "program": "our DFT code", "energy_above_hull_meV_per_atom": 0, "magnetic_order": "none"}, "notes_on_the_results": {"notes": ["The rest of the states lies in shells that aren't named, such as most elements' outer s, or in no orbital, as between the atoms. At the conduction-band bottom it is so large that the named shells are a poor description. Most metals' empty p shells aren't projected on, so their neighbours' counts and shares take in part of that weight."]}, "run_times": {"this_property": ["Our DFT code, r²SCAN single point with density of states (42 atoms, 4×4×4 k-mesh, 8×8×8 k-mesh for the density of states): 90 s on 16 vCPUs (AMD EPYC)."]}}